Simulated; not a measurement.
{"formula": "Rb3MnCr2Cl9", "space_group": "P-3m1", "property": "magnetic ground state among collinear orders", "method": {"name": "r²SCAN+U+rVV10 (U = 1.7 eV on Mn and 1 eV on Cr)", "program": "dft", "known_error": "On oxides and halides with a U in our tests, it told rightly whether a magnet has a net moment or is an antiferromagnet in 158 of 184, missed measured ordered moments by 0.3 μB on average, and gave an order to 10 of 11 that really have none. Its competing phases and elements may have used any of our builds. Put on one zero, their energies agreed within 0.13 meV per atom in nine of ten, but about one magnetic run in fifty ended in another state."}, "notes": ["The moments are spins alone, and a site's is that within a sphere whose radius is about 0.4 of its atom's shortest bond.", "The polarisation is averaged over about 0.1 eV."], "caution": "Some of these results are doubtful; see the notes after them.", "values": {"magnetic_order": "ferromagnetic", "kind_of_order_is_decided_in_this_method": true, "net_moment_μB_per_formula_unit": 13.0, "magnetisation_T": 0.41, "site_moments_μB": {"Mn": 4.46, "Cr": 3.57}, "spin_polarisation_at_fermi_level_percent": 100, "whole_band_gap_of_the_insulating_spin_eV": 4.99, "list_of_orders": [{"order": "parallel spins", "energy_meV_per_magnetic_atom": 0}, {"order": "spins opposed in none of the Cr–Cr pairs at 4.94 Å and half of the Cr–Mn pairs at 5.00 Å", "energy_meV_per_magnetic_atom": 12.6}, {"order": "Cr opposed to Mn (spins opposed in none of the Cr–Cr pairs at 4.94 Å and all of the Cr–Mn pairs at 5.00 Å)", "energy_meV_per_magnetic_atom": 21}, {"order": "spins opposed in all of the Cr–Cr pairs at 4.94 Å and all of the Cr–Mn pairs at 5.00 Å", "energy_meV_per_magnetic_atom": 249}]}, "structure": {"cell": {"a": 7.042, "c": 8.621}, "sites": [["Rb", "1a", 0, 0, 0], ["Rb", "2d", "1/3", "2/3", 0.334], ["Mn", "1b", 0, 0, 0.5], ["Cr", "2d", "1/3", "2/3", 0.8374], ["Cl", "3e", 0.5, 0, 0], ["Cl", "6i", 0.1674, 0.8326, 0.6688]], "relaxed_in": "r²SCAN+U+rVV10 (U = 1.7 eV on Mn and 1 eV on Cr)", "starting_structure": "a calculated one from the Alexandria database"}, "ground_state": {"method": "r²SCAN+U+rVV10", "program": "dft", "energy_above_hull_meV_per_atom": 11}, "notes_on_the_results": {"notes": ["By their coarse meshes of k-points, the list's energies can be several meV off.", "The pairs that Cl bridges at over 140° are Cr–Cl–Cr at 4.94 Å (180°); and Cr–Cl–Mn at 5.00 Å (180°).", "This is the lowest state found from 11 collinear starts. The list's distances and energies, per Mn or Cr atom, are from rougher runs with fewer k-points, on the structure relaxed from parallel spins. With the full k-points, and relaxed only where that promised a gain, the best other state lies 14.8 meV per Mn or Cr atom higher. The list leaves out further states, from +26 up.", "The Cr ions lie on a symmetry axis and, by a rough count from the net moment, may have their d level partly filled, and no run started from a Jahn–Teller distortion that alternates from ion to ion. So r²SCAN+U+rVV10 could have missed a gap that needs such a distortion, or an order of the orbitals or charges.", "The electrons with a U may settle in several states, and this is the lowest that a search found in this cell.", "The ground state's Fermi level lies about 0.8 eV above a gap of about 0.8 eV, with 2 electrons between them for every 15 atoms, and about 1.1 eV below a gap of about 1.1 eV, with 2 holes between them for every 15 atoms. It is a half-metal, with its gap in the minority spin.", "The crystal comes out as a metal with its U, which suits insulators: a U favours moments, and an order of charges or orbitals that would open a gap can be missed."]}}